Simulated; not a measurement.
{"formula": "KVP2O7", "space_group": "P2_1/c", "property": "relaxed structure and formation energy", "method": {"name": "r²SCAN+U (U = 1 eV on V)", "program": "dft", "known_error": "On oxides and halides with a U in our tests, it missed measured formation enthalpies by 0.03 eV per atom and volumes by 1% on average. Its competing phases and elements may have used any of our builds. Put on one zero, their energies agreed within 0.13 meV per atom in nine of ten, but about one magnetic run in fifty ended in another state."}, "notes": ["A learned potential took the relaxation's first steps, and DFT finished it. No distortion of lower symmetry was looked for, except any that an order of spins or orbitals brings, so the crystal may be unstable against one.", "The hull is built from a list of measured and predicted phases of these elements, in the same method. Most of those were relaxed by a learned potential and then loosely by DFT, which in a few left the potential's cell as it was.", "The energies of the metals with a U, and of O₂, F₂ and Cl₂, each have a shift that is fitted to measured formation enthalpies.", "A label such as P1 counts that element's sites, in the structure's order.", "The formation energy is relative to bcc K, V's fitted energy, black P (measured enthalpies usually start from red P or else from white P, which lies higher) and O₂'s fitted energy.", "Our list of phases has no other structure of this formula, so none was compared.", "In our tests on oxides, the gap in r²SCAN with a U missed measured ones by 0.5 eV on average, and was about as often too wide as too narrow.", "r²SCAN+U can choose the wrong magnetic order, or give one to a crystal that really has none."], "caution": "Some of these results are doubtful; see the notes after them.", "structure": {"cell": {"a": 7.369, "b": 10.094, "c": 8.204, "beta": 106.66}, "sites": [["K", "4e", 0.1746, 0.1755, 0.0527], ["V", "4e", 0.2355, 0.5998, 0.2622], ["P", "4e", 0.1366, 0.5977, 0.8316], ["P", "4e", 0.445, 0.6384, 0.6928], ["O", "4e", 0.0058, 0.0029, 0.2204], ["O", "4e", 0.0846, 0.7367, 0.7583], ["O", "4e", 0.1426, 0.592, 0.0157], ["O", "4e", 0.3191, 0.607, 0.5157], ["O", "4e", 0.346, 0.5639, 0.8201], ["O", "4e", 0.3581, 0.0784, 0.7701], ["O", "4e", 0.4597, 0.7161, 0.2416]], "relaxed_in": "r²SCAN+U (U = 1 eV on V)", "before_relaxation": {"source": "a measured one from the Crystallography Open Database", "space_group": "P2_1/c", "cell": {"a": 7.369, "b": 10.053, "c": 8.187, "beta": 106.58}, "sites": [["K", "4e", 0.1782, 0.1784, 0.0535], ["V", "4e", 0.2351, 0.6004, 0.2613], ["P", "4e", 0.1351, 0.5964, 0.8302], ["P", "4e", 0.4437, 0.6378, 0.6917], ["O", "4e", 0.0025, 0.005, 0.2212], ["O", "4e", 0.0831, 0.735, 0.7556], ["O", "4e", 0.1445, 0.5908, 0.0151], ["O", "4e", 0.3213, 0.6077, 0.5136], ["O", "4e", 0.3425, 0.5615, 0.8158], ["O", "4e", 0.3591, 0.0792, 0.7689], ["O", "4e", 0.4554, 0.7162, 0.2413]]}}, "values": {"formation_energy_eV_per_atom": -2.606, "energy_above_hull_meV_per_atom": 0, "band_gap_eV": 1.53, "gap_is_direct": true, "least_direct_gap_eV": 1.53, "density_g_per_cm3": 3.0, "volume_Å3_per_atom": 13.29, "magnetic_order": "ferromagnetic", "kind_of_order_is_decided_in_this_method": false, "net_moment_μB_per_formula_unit": 2.0, "dimensions_of_bonding": 3, "is_polar": false, "nearest_neighbours_Å": {"P–O": 1.5, "V–O": 1.94, "K–O": 2.73}, "neighbours": {"K": "10 O at 2.73 to 3.26 Å [1 more O at 3.59 Å]", "V": "6 O at 1.94 to 2.07 Å [VO₆ octahedron, angles 85 to 99°]", "P1 and P2": "4 O at 1.50 to 1.62 Å", "O1 and O2": "1 P at 1.51 to 1.53 Å, 1 V at 1.99 to 2.07 Å (P–O–V 133°) and 2 K at 2.73 to 2.92 Å", "O3 and O4": "1 P at 1.50 to 1.52 Å, 1 V at 1.94 to 1.99 Å (P–O–V 158 to 161°) and 1 K at 3.09 to 3.25 Å", "O5": "2 P at 1.61 and 1.62 Å (124° apart) and 1 K at 3.26 Å", "O6": "1 P at 1.52 Å, 1 V at 2.01 Å (P–O–V 139°) and 2 K at 3.13 and 3.16 Å", "O7": "1 P at 1.52 Å, 1 V at 2.07 Å (P–O–V 125°) and 1 K at 2.77 Å"}, "shortest_distances_of_other_pairs_Å": {"K–P": 3.42, "K–V": 3.77}, "lowest_mixture_of_other_formulas": [{"formula": "VPO4", "space_group": "Cmcm", "share_of_atoms": 0.545, "formation_energy_eV_per_atom": -2.574, "structure_is_from": "the Materials Project"}, {"formula": "KPO3", "space_group": "P2_1/c", "share_of_atoms": 0.455, "formation_energy_eV_per_atom": -2.539, "structure_is_from": "the Materials Project"}], "energy_above_that_mixture_meV_per_atom": -48}, "measured": ["Measured at an unlisted temperature: a = 7.369 Å, b = 10.053 Å, c = 8.187 Å and β = 106.58° (Acta Crystallographica C 47, 424, 1991; COD 1001430). The relaxed volume is 0.6% larger. In the measured cell, the relaxed fractional coordinates put every atom within 0.05 Å of its measured place.", "Measured: volume 13.21 Å³/atom (diffraction)."], "notes_on_the_results": {"notes": ["Through its 6 O, V shares corners with 6 P. Through its 4 O, each P shares corners with 3 V and 1 P (P–O–P 124°). That count leaves out K.", "The relaxed crystal is itself among the listed phases, one from the Materials Project, and the Materials Project or the COD lists a sample in its space group.", "The magnetic order is undecided, since the lowest states are too close to rank with confidence.", "The gap depends on the order: in r²SCAN+U and on the same k-points, another state, with opposed spins and no net moment, has a gap that is 0.06 eV wider.", "Occupations of the d shells' natural orbitals, out of 1 for each spin, with U = 1 eV on V: V, majority 0.99 × 2, 0.24, 0.19, 0.14 and minority 0.20, 0.18, 0.10, 0.07, 0.06.", "The electrons with a U may settle in several states, and this is the lowest that a search found in this cell.", "The band gap is direct, at Γ. Both edges of the gap belong to the majority spin. The valence bands are as high at the zone-boundary point k = (0.5, 0, 0), to within 0.01 eV. Here k is in the reciprocal axes of the conventional cell."]}, "run_times": {"relaxation_and_ground_state": ["The learned potential PET-OMat, first guess at the structure, which DFT may not use (44 atoms): 10 s on 4 vCPUs (Intel Xeon).", "r²SCAN+U single point, 25 runs: from 11 s (44 atoms, 20 k-points, light settings) to 2.7 min (44 atoms, 72 k-points, spin-polarised) on 16 vCPUs (AMD EPYC), summing to 19 min.", "r²SCAN+U search for the lowest filling of the orbitals, 2 runs (44 atoms, 6 k-points, spin-polarised, light settings): 66 s to 16 min each on 4 vCPUs (AMD EPYC).", "r²SCAN+U relaxation (44 atoms, 20 k-points, spin-polarised, 8 steps): 63 s on 16 vCPUs (AMD EPYC).", "r²SCAN+U single point with band energies, 2 runs (44 atoms, 72 k-points, spin-polarised): 83 s (bands at 23 k-points) and 99 s (bands at 68 k-points) on 16 vCPUs (AMD EPYC).", "Together these used 7.4 vCPU-hours."]}}